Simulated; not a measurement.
{"material": "amorphous SiO₂/largely crystalline HfO₂ with an oxide layer of 50% Ga and 50% In, at 10.9×10¹⁴ cations/cm²", "family": "thinner and thicker dipole layers between amorphous silica and largely crystalline hafnia", "design": {"dopant": "In", "codopant": "Ga", "share": 50, "cations": 12}, "added_cations_1e14_per_cm2": {"Ga": 5.44, "In": 5.44}, "method": "Learned potentials made this structure. NEP89 quenched the two films, and PET-MAD relaxed them, and then, with every mass set to 25 u, melted the middle of the stack at 5000 K, held it at 3200 K for 4.5 ps, cooled it to 1400 K in 9 ps and then to 100 K, and relaxed it. r²SCAN at 500 eV (PAW, Γ point, dipole correction) then relaxed it for up to 12 steps, towards 0.12 eV/Å. Atoms tagged 0 stayed where the potentials put them, and those tagged 2 moved as one body. The undoped stacks' and crystalline oxides' values were calculated beforehand in the DFT code, with the same PAW files. A threshold shift is the vacuum step of a blank, which is the same stack with a layer of HfO₂, less this stack's. The blank's layer has as many cations as this one. What HSE06 adds to the blank is taken from a blank with eight. No cell was tested for whether bonds still join the silica to the hafnia.", "check_against_measurements": "At this dose the method failed its check. With La, Al and Y, mean shifts from the blank were 0.37 V off, where predicting no shift gives 0.29, though the three came out in the measured order. From the stack with no layer, which wasn't the check's zero, they were 0.20 V off. The measured values were interpolated or scaled from other doses, and the other elements and quantities are unchecked at this one. No measured shift was compared for Ga. No measured shift was compared for In.", "limits": "There is no silicon channel, gate metal or fixed charge, and the layer was put at the interface by hand. The potentials have no explicit long-range electrostatics. PET-MAD's energies favour large dipoles more than r²SCAN's do, so it probably exaggerates differences between layers. The slab's free faces can set its gap. The melt's height is fixed by an assumed volume for each oxide, which the added thickness mostly repeats.", "note": "This is one small glass. Its step scatters from glass to glass by 0.6 to 1.2 V, depending on the layer, so only the mean of many is a prediction. A state's shares are as the DFT code divides it among the atoms, and another division would give other shares.", "zero_of_the_shifts": "The blank only adds HfO₂ to HfO₂, which should shift nothing, yet its vacuum step lies 0.41 ± 0.05 V from that of the stack with no layer, for an unknown cause. So the zero of these shifts is unsure by about that much, and those from the blank were mostly more negative than the measured ones. This layer's mean shift is negative from the blank and positive from the stack with no layer, so the calculation doesn't show which way it moves a threshold.", "threshold_shift_of_all_cells_V": {"mean": -0.045, "standard_error": 0.074, "cells": 126, "mean_from_the_stack_with_no_layer": 0.359}, "r2SCAN": {"vacuum_step_hafnia_less_silica_eV": -3.521, "slab_gap_eV": 2.234, "highest_filled_state_shares": {"O": 0.96, "Si": 0.04, "Hf": 0.0, "Ga": 0.0, "In": 0.0}, "lowest_empty_state_shares": {"O": 0.55, "Si": 0.02, "Hf": 0.06, "Ga": 0.1, "In": 0.27}, "threshold_shift_V": 2.122, "largest_force_left_eV_per_angstrom": 0.089, "dopants": {"Ga": {"effective_coordination_number": 4.27, "oxygen_bond_angstrom": 1.878, "share_of_its_oxygens_on_Si": 0.23, "share_of_its_oxygens_on_Hf": 0.59}, "In": {"effective_coordination_number": 4.57, "oxygen_bond_angstrom": 2.124, "share_of_its_oxygens_on_Si": 0.33, "share_of_its_oxygens_on_Hf": 0.56}}, "Si_O_Si_bridges": 42, "oxygens_on_one_Si": 12, "O_O_bonds": 0}, "structure_from_the_learned_potentials": {"cell_angstrom": [10.5, 10.5, 30.0], "elements": "O Si O O O Si Si Si Si O O Si O O Si O O Si O O O Si O O O O O Si Si Si O O O O O Si O Si O Si O O O Si Si O O O Si Si O O Si O Si O O O O O O Si O O Si O O O O O O Si Hf O O Hf O Hf O Hf O O Hf O Hf O O O O O Hf Hf Hf O O Hf O O O Hf O Hf O Hf O O O O Hf Hf Hf Hf O Hf O O O Hf O O O O O Hf O Hf O O O O Hf O O O O Hf O O O O O Hf O O O O Ga O O In O In O In O O In O In Ga Ga O In O O O O O Ga O O O Ga Ga", "tags": "000101101000011110101101111000110100010111000001100111101000011001010111222211211122221111112221221122221111221112222112212122111112211121222211111111111111111111111111111111", "positions_angstrom": [[9.705, 2.914, 5.318], [5.353, 4.503, 6.728], [2.316, 9.972, 5.842], [6.266, 3.47, 10.393], [0.91, 6.389, 7.658], [0.195, 6.958, 11.053], [6.597, 9.729, 11.152], [0.956, 6.766, 6.059], [0.764, 2.802, 15.919], [6.154, 0.969, 7.924], [7.594, 1.298, 5.756], [10.492, 2.656, 8.468], [0.578, 3.699, 7.372], [7.232, 8.764, 10.022], [0.325, 5.808, 15.668], [1.458, 7.245, 10.037], [1.965, 10.108, 10.395], [9.18, 1.547, 6.094], [5.372, 10.408, 10.301], [6.654, 5.392, 6.349], [1.286, 3.308, 11.679], [4.831, 3.482, 9.649], [1.204, 1.643, 8.846], [3.889, 3.888, 10.903], [6.059, 9.011, 12.491], [6.434, 3.312, 16.371], [8.425, 4.398, 11.346], [7.882, 5.614, 7.354], [3.874, 9.891, 6.379], [2.011, 6.292, 8.844], [0.428, 7.85, 12.348], [6.907, 6.206, 10.333], [5.508, 2.968, 6.211], [2.626, 5.64, 12.251], [10.183, 0.298, 5.745], [0.75, 9.684, 6.308], [4.953, 0.424, 5.676], [7.854, 7.347, 9.64], [9.308, 1.839, 7.693], [2.402, 4.444, 11.161], [9.903, 0.221, 10.04], [4.295, 2.031, 9.215], [0.666, 5.363, 5.236], [6.073, 1.426, 6.358], [3.725, 6.947, 6.541], [9.153, 5.271, 6.51], [5.13, 4.514, 8.349], [0.164, 5.375, 11.458], [9.98, 3.871, 11.224], [10.303, 4.247, 6.051], [4.221, 5.457, 6.084], [10.002, 3.538, 9.658], [0.904, 0.098, 9.315], [0.173, 7.042, 16.758], [7.355, 4.632, 10.181], [3.804, 10.355, 7.943], [9.616, 2.302, 11.874], [2.442, 7.147, 5.605], [4.506, 8.368, 6.304], [0.769, 9.697, 7.941], [0.193, 8.203, 5.842], [2.781, 6.516, 13.582], [7.772, 0.296, 11.591], [7.91, 7.113, 8.005], [4.909, 0.551, 8.893], [2.201, 2.006, 16.054], [7.689, 4.542, 8.576], [2.097, 4.865, 9.593], [3.37, 6.848, 8.137], [7.426, 0.626, 16.97], [9.349, 7.277, 10.216], [9.336, 0.684, 11.482], [0.959, 6.579, 24.326], [0.951, 2.577, 22.758], [0.959, 5.102, 22.942], [4.457, 1.325, 24.338], [1.067, 1.096, 19.994], [1.821, 0.956, 17.935], [2.709, 5.428, 24.758], [0.775, 3.064, 20.338], [4.675, 7.904, 19.152], [6.656, 6.542, 20.676], [6.207, 3.988, 23.232], [6.209, 0.177, 24.764], [0.956, 1.322, 24.338], [7.955, 10.356, 22.944], [2.659, 9.722, 18.79], [2.686, 3.396, 21.083], [2.912, 9.465, 21.174], [1.525, 6.201, 14.62], [8.021, 5.152, 20.411], [4.52, 2.819, 20.433], [7.958, 6.578, 24.328], [4.454, 7.826, 22.75], [0.957, 10.357, 22.936], [0.778, 6.271, 20.913], [2.706, 2.619, 24.712], [7.952, 2.578, 22.752], [9.687, 9.265, 21.14], [1.4, 8.277, 17.669], [6.21, 7.868, 24.706], [7.956, 1.327, 24.336], [4.458, 10.353, 22.949], [2.707, 3.987, 23.236], [9.135, 2.414, 19.802], [5.498, 1.066, 20.815], [1.785, 2.9, 18.543], [9.861, 4.378, 21.21], [6.207, 9.24, 23.234], [9.706, 9.243, 23.222], [5.596, 1.69, 17.255], [2.675, 4.645, 18.134], [7.079, 8.168, 15.64], [4.458, 6.573, 24.333], [2.701, 7.871, 24.703], [9.7, 2.623, 24.714], [7.953, 7.828, 22.743], [1.039, 9.666, 20.423], [5.274, 10.017, 17.772], [9.708, 5.433, 24.756], [4.456, 5.102, 22.943], [4.311, 6.126, 14.231], [9.708, 7.874, 24.693], [4.504, 9.91, 19.856], [4.454, 2.574, 22.753], [2.706, 9.239, 23.228], [7.778, 5.081, 18.443], [2.071, 9.821, 16.417], [4.485, 4.694, 19.327], [6.07, 9.079, 21.08], [7.88, 8.411, 20.388], [9.708, 0.179, 24.754], [6.208, 5.427, 24.756], [2.68, 6.237, 21.218], [2.773, 6.623, 17.558], [7.429, 1.75, 20.713], [2.703, 0.176, 24.757], [6.339, 2.613, 18.946], [7.957, 5.106, 22.941], [0.96, 7.828, 22.74], [6.204, 2.619, 24.707], [9.705, 3.99, 23.237], [6.392, 3.725, 21.128], [0.987, 4.415, 16.425], [9.249, 5.563, 15.385], [0.19, 9.953, 18.306], [6.07, 4.371, 18.0], [3.112, 8.111, 13.347], [7.85, 0.028, 19.766], [9.081, 0.897, 18.231], [4.049, 3.666, 17.047], [8.051, 6.558, 16.778], [9.201, 6.75, 20.456], [4.938, 4.38, 15.237], [1.046, 4.977, 19.434], [2.307, 0.825, 13.324], [5.376, 8.0, 14.066], [3.948, 1.44, 18.826], [4.602, 6.647, 20.857], [3.884, 9.84, 16.366], [3.337, 1.736, 14.503], [1.032, 7.799, 19.595], [1.718, 9.44, 12.312], [5.788, 5.9, 16.878], [4.401, 8.194, 15.952], [10.382, 0.173, 12.645], [10.47, 1.856, 17.004], [4.046, 3.228, 13.889], [0.78, 1.866, 12.938], [4.592, 0.826, 15.584], [7.797, 8.184, 18.291], [0.276, 2.835, 14.418], [6.952, 9.329, 17.07], [4.577, 7.16, 17.481]]}, "structure_after_r2SCAN": {"cell_angstrom": [10.5, 10.5, 30.0], "elements": "O Si O O O Si Si Si Si O O Si O O Si O O Si O O O Si O O O O O Si Si Si O O O O O Si O Si O Si O O O Si Si O O O Si Si O O Si O Si O O O O O O Si O O Si O O O O O O Si Hf O O Hf O Hf O Hf O O Hf O Hf O O O O O Hf Hf Hf O O Hf O O O Hf O Hf O Hf O O O O Hf Hf Hf Hf O Hf O O O Hf O O O O O Hf O Hf O O O O Hf O O O O Hf O O O O O Hf O O O O Ga O O In O In O In O O In O In Ga Ga O In O O O O O Ga O O O Ga Ga", "tags": "000101101000011110101101111000110100010111000001100111101000011001010111222211211122221111112221221122221111221112222112212122111112211121222211111111111111111111111111111111", "positions_angstrom": [[9.705, 2.914, 5.318], [5.353, 4.503, 6.728], [2.316, 9.972, 5.842], [6.29, 3.456, 10.384], [0.91, 6.389, 7.658], [0.195, 6.938, 11.076], [6.674, 9.78, 11.057], [0.956, 6.766, 6.059], [0.962, 2.898, 15.724], [6.154, 0.969, 7.924], [7.594, 1.298, 5.756], [10.492, 2.656, 8.468], [0.578, 3.699, 7.372], [7.304, 8.81, 9.944], [0.513, 5.875, 15.467], [1.455, 7.221, 10.06], [2.013, 10.112, 10.346], [9.18, 1.547, 6.094], [5.391, 10.42, 10.293], [6.654, 5.392, 6.349], [1.342, 3.301, 11.606], [4.864, 3.465, 9.616], [1.204, 1.643, 8.846], [3.934, 3.898, 10.858], [6.199, 9.05, 12.4], [6.706, 3.378, 16.049], [8.402, 4.421, 11.358], [7.882, 5.614, 7.354], [3.874, 9.891, 6.379], [2.011, 6.292, 8.844], [0.448, 7.851, 12.364], [6.902, 6.227, 10.324], [5.508, 2.968, 6.211], [2.679, 5.656, 12.126], [10.183, 0.298, 5.745], [0.75, 9.684, 6.308], [4.953, 0.424, 5.676], [7.87, 7.355, 9.623], [9.308, 1.839, 7.693], [2.448, 4.42, 11.084], [9.937, 0.214, 10.032], [4.291, 2.024, 9.216], [0.666, 5.363, 5.236], [6.073, 1.426, 6.358], [3.725, 6.947, 6.541], [9.153, 5.271, 6.51], [5.13, 4.514, 8.349], [0.148, 5.366, 11.521], [9.956, 3.896, 11.208], [10.303, 4.247, 6.051], [4.221, 5.457, 6.084], [9.987, 3.552, 9.65], [0.926, 0.098, 9.287], [0.341, 7.11, 16.553], [7.347, 4.647, 10.167], [3.804, 10.355, 7.943], [9.643, 2.327, 11.852], [2.442, 7.147, 5.605], [4.506, 8.368, 6.304], [0.769, 9.697, 7.941], [0.193, 8.203, 5.842], [2.943, 6.554, 13.403], [7.806, 0.369, 11.532], [7.91, 7.113, 8.005], [4.909, 0.551, 8.893], [2.413, 2.128, 15.818], [7.689, 4.542, 8.576], [2.084, 4.846, 9.549], [3.37, 6.848, 8.137], [7.687, 0.687, 16.664], [9.346, 7.253, 10.25], [9.374, 0.714, 11.453], [1.222, 6.662, 24.022], [1.213, 2.66, 22.454], [1.221, 5.185, 22.638], [4.72, 1.408, 24.035], [1.329, 1.179, 19.714], [2.085, 1.041, 17.665], [2.971, 5.512, 24.455], [1.044, 3.143, 20.046], [4.945, 7.989, 18.867], [6.921, 6.611, 20.384], [6.469, 4.071, 22.928], [6.472, 0.26, 24.461], [1.218, 1.405, 24.034], [8.218, 10.439, 22.64], [2.923, 9.788, 18.489], [2.948, 3.479, 20.812], [3.171, 9.569, 20.878], [1.746, 6.268, 14.495], [8.288, 5.227, 20.096], [4.77, 2.902, 20.116], [8.22, 6.661, 24.025], [4.716, 7.909, 22.447], [1.22, 10.44, 22.633], [1.046, 6.358, 20.607], [2.968, 2.702, 24.409], [8.215, 2.662, 22.449], [9.946, 9.342, 20.843], [1.629, 8.358, 17.363], [6.472, 7.951, 24.402], [8.219, 1.41, 24.033], [4.721, 10.436, 22.646], [2.97, 4.07, 22.933], [9.38, 2.488, 19.533], [5.756, 1.149, 20.532], [2.104, 2.983, 18.3], [10.124, 4.46, 20.911], [6.469, 9.323, 22.93], [9.969, 9.326, 22.919], [5.878, 1.754, 16.935], [2.917, 4.723, 17.796], [7.279, 8.198, 15.37], [4.72, 6.656, 24.03], [2.963, 7.954, 24.4], [9.962, 2.706, 24.411], [8.215, 7.911, 22.44], [1.291, 9.746, 20.125], [5.546, 10.103, 17.492], [9.971, 5.516, 24.452], [4.719, 5.185, 22.639], [4.48, 6.15, 14.029], [9.97, 7.957, 24.39], [4.765, 9.99, 19.557], [4.716, 2.658, 22.45], [2.968, 9.322, 22.925], [8.006, 5.141, 18.142], [2.299, 9.927, 16.144], [4.733, 4.789, 19.05], [6.333, 9.157, 20.785], [8.136, 8.478, 20.073], [9.971, 0.262, 24.45], [6.47, 5.51, 24.453], [2.943, 6.333, 20.953], [3.003, 6.72, 17.298], [7.676, 1.828, 20.415], [2.965, 0.26, 24.454], [6.578, 2.69, 18.64], [8.219, 5.189, 22.637], [1.222, 7.911, 22.436], [6.467, 2.702, 24.404], [9.968, 4.073, 22.934], [6.656, 3.801, 20.826], [1.199, 4.499, 16.244], [9.466, 5.584, 15.151], [0.443, 10.026, 18.043], [6.298, 4.437, 17.677], [3.239, 8.14, 13.168], [8.097, 0.094, 19.473], [9.318, 0.945, 17.955], [4.349, 3.742, 16.778], [8.259, 6.622, 16.49], [9.462, 6.825, 20.123], [5.201, 4.379, 14.896], [1.334, 5.059, 19.152], [2.392, 0.823, 13.189], [5.526, 7.99, 13.877], [4.204, 1.5, 18.541], [4.864, 6.71, 20.544], [4.117, 9.938, 16.131], [3.498, 1.779, 14.233], [1.305, 7.884, 19.299], [1.751, 9.424, 12.222], [6.017, 5.977, 16.595], [4.604, 8.287, 15.727], [10.43, 0.197, 12.61], [10.72, 1.969, 16.849], [4.165, 3.279, 13.619], [0.871, 1.876, 12.811], [4.79, 0.925, 15.329], [8.041, 8.26, 18.0], [0.399, 2.91, 14.263], [7.2, 9.391, 16.762], [4.812, 7.224, 17.209]]}, "run_times": ["melt and quench of 2 cells with the learned potential PET-MAD, 64 runs (174 atoms): 2,272 to 5,808 s each on 4 vCPUs (AMD EPYC, Intel Xeon).", "r²SCAN relaxation, 127 runs (174 atoms): 98 to 1,355 s each on 16 vCPUs (AMD EPYC, Intel Xeon).", "HSE06 single point, 4 runs (174 atoms): 565 to 763 s each on 16 vCPUs (AMD EPYC)."]}